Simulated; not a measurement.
{"formula": "SrPtIn", "space_group": "Pnma", "property": "relaxed structure and formation energy", "method": {"name": "r²SCAN", "program": "our DFT code", "known_error": "On alloys and other crystals with few anions or none in our tests, it missed measured formation enthalpies by 0.05 eV per atom and volumes by 1.5% on average."}, "notes": ["A learned potential took the relaxation's first steps, and DFT finished it. No distortion of lower symmetry was looked for, except any that an order of spins or orbitals brings, so the crystal may be unstable against one.", "The values with spin–orbit coupling rest on a further run, with no atom moved. All the others leave it out. In our tests on six compounds, our DFT code and VASP differed by 0.01 eV per atom on average in the coupling's effect on the formation energy.", "The hull is built from a list of measured and predicted phases of these elements, in the same method. Most of those were relaxed by a learned potential and then loosely by DFT, which in a few left the potential's cell as it was.", "In our tests the cohesive energies of 22 transition metals missed by 0.4 eV per atom on average, and a compound carries its elements' errors in proportion.", "The states at the Fermi level are averaged over about 0.1 eV.", "Our list of phases has no other structure of this formula, so none was compared."], "values": {"formation_energy_eV_per_atom": -0.883, "energy_above_hull_meV_per_atom": 0, "cohesive_energy_eV_per_atom": 4.17, "band_gap_eV": 0.0, "states_at_fermi_level_per_eV_per_atom": 0.48, "unenhanced_sommerfeld_coefficient_mJ_per_K2_per_mol_of_atoms": 1.13, "density_g_per_cm3": 8.98, "volume_Å3_per_atom": 24.5, "magnetic_order": "none", "formation_energy_with_spin_orbit_eV_per_atom": -0.853, "band_gap_with_spin_orbit_eV": 0.0, "states_at_fermi_level_with_spin_orbit_per_eV_per_atom": 0.49, "dimensions_of_bonding": 3, "is_polar": false, "nearest_neighbours_Å": {"Pt–In": 2.82, "Sr–Pt": 3.17}, "neighbours": {"Sr": "5 Pt (1 at 3.17, 2 at 3.19 and 2 at 3.30 Å), 6 In at 3.41 to 3.59 Å and 2 Sr at 3.82 Å", "Pt": "4 In (2 at 2.82, 1 at 2.84 and 1 at 2.86 Å) and 5 Sr (1 at 3.17, 2 at 3.19 and 2 at 3.30 Å)", "In": "4 Pt (2 at 2.82, 1 at 2.84 and 1 at 2.86 Å), 2 In at 3.37 Å and 6 Sr at 3.41 to 3.59 Å [distorted cuboctahedron]"}, "lowest_mixture_of_other_formulas": [{"formula": "Sr2Pt2In", "space_group": "C2/c", "share_of_atoms": 0.556, "formation_energy_eV_per_atom": -0.92, "structure_is_from": "the Materials Project"}, {"formula": "SrPtIn2", "space_group": "Cmcm", "share_of_atoms": 0.444, "formation_energy_eV_per_atom": -0.8, "structure_is_from": "the Materials Project"}], "energy_above_that_mixture_meV_per_atom": -16}, "structure": {"cell": {"a": 7.622, "b": 4.531, "c": 8.513}, "sites": [["Sr", "4c", 0.0304, 0.25, 0.1786], ["Pt", "4c", 0.2784, 0.25, 0.8795], ["In", "4c", 0.1463, 0.25, 0.5654]], "relaxed_in": "r²SCAN", "before_relaxation": {"source": "a calculated one from the Materials Project", "space_group": "Pnma", "cell": {"a": 7.615, "b": 4.566, "c": 8.487}, "sites": [["Sr", "4c", 0.0299, 0.25, 0.1784], ["Pt", "4c", 0.2787, 0.25, 0.8789], ["In", "4c", 0.1464, 0.25, 0.5657]]}}, "notes_on_the_results": {"notes": ["The formation energy is relative to fcc Sr (ferromagnetic in r²SCAN, unlike the real metal; the moments lower it by about 8 meV per atom), fcc Pt and tetragonal In.", "The relaxed crystal is itself among the listed phases, one from the Materials Project, and the Materials Project or the COD lists a sample in its space group.", "No lower state came from starting with parallel or opposed spins."]}, "run_times": {"relaxation_and_ground_state": ["Our DFT code, r²SCAN single point, 8 runs (12 atoms): from 11 s (108 k-points, light settings) to 77 s (108 k-points, spin-polarised, light settings) on 4 vCPUs (AMD EPYC), summing to 5.5 min.", "Our DFT code, r²SCAN single point, 4 runs: from 8 s (12 atoms, 320 k-points) to 37 s (24 atoms, 64 k-points, spin-polarised, light settings) on 16 vCPUs (AMD EPYC), summing to 1.8 min.", "Our DFT code, r²SCAN relaxation (12 atoms, 144 k-points, 6 steps): 66 s on 16 vCPUs (Intel Xeon).", "Our DFT code, r²SCAN single point with band energies (12 atoms, 168 k-points, bands at 170 k-points): 14 s on 16 vCPUs (AMD EPYC).", "Our DFT code, r²SCAN single point with density of states (12 atoms, 72 k-points, 576-point k-mesh for the density of states): 25 s on 16 vCPUs (Intel Xeon).", "Our DFT code, r²SCAN+SOC single point with density of states (12 atoms, 72 k-points, 576-point k-mesh for the density of states): 4.6 min on 16 vCPUs (Intel Xeon).", "Together these used 2.5 vCPU-hours."]}}